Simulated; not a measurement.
{"formula": "Ag3Au3In", "space_group": "P6_3/m", "property": "Bader charges", "method": {"name": "r²SCAN, with Bader's analysis of the density", "program": "our DFT code", "known_error": "In our tests on over 100 crystals, our DFT code's and VASP's mean charges of an element differed by 0.01 e in the median, and by about 0.3 e at most, in perchlorates, where our DFT code's match a calculation with all the electrons."}, "notes": ["A Bader charge is not an oxidation state: in a salt it's usually smaller, and in an alloy it also counts how the atoms share the space.", "Our own script averages the atoms' charges, and gives any maximum of the density on a bond between two like atoms of a non-metal or metalloid to those atoms.", "Electrons between the atoms, as in an electride, count as an atom's unless the density has a maximum there.", "The values leave out spin–orbit coupling."], "structure": {"cell": {"a": 7.729, "c": 4.845}, "sites": [["Ag", "6h", 0.4742, 0.0985, 0.25], ["Au", "6h", 0.0514, 0.81, 0.25], ["In", "2c", "1/3", "2/3", 0.25]], "relaxed_in": "r²SCAN", "starting_structure": "a calculated one from the Alexandria database"}, "values": {"mean_charges_e": {"Ag": 0.05, "Au": -0.25, "In": 0.62}, "mean_basin_volumes_Å3": {"Ag": 16.8, "Au": 19.3, "In": 17.0}}, "ground_state": {"method": "r²SCAN", "program": "our DFT code", "energy_above_hull_meV_per_atom": 46, "magnetic_order": "none"}, "run_times": {"this_property": ["Our DFT code, r²SCAN single point with Bader charges (14 atoms, 490 k-points): 9 s on 16 vCPUs (AMD EPYC)."]}}